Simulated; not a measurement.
{"formula": "Tb2Mn3Si5", "space_group": "P4/mnc", "property": "Bader charges", "method": {"name": "r²SCAN, with Bader's analysis of the density", "program": "our DFT code", "known_error": "In our tests on ten compounds of lanthanides with 4f in the core, our DFT code's charge on the lanthanide was 0.03 to 0.08 e higher than VASP's, and no other element's differed by more."}, "notes": ["Sites are numbered by element in the order of the structure's list, and are given only where an element's atoms differ by 0.05 e or more.", "A Bader charge is not an oxidation state: in a salt it's usually smaller, and in an alloy it also counts how the atoms share the space.", "Our own script averages the atoms' charges, and gives any maximum of the density on a bond between two like atoms of a non-metal or metalloid to those atoms.", "Electrons between the atoms, as in an electride, count as an atom's unless the density has a maximum there.", "The remaining notes are on the crystal's structure and ground state.", "Tb is calculated as trivalent, with its 4f electrons held in the core, so their moment and levels are left out. Its PAW file is pslibrary's, regenerated with an added f projector that was set by agreement with VASP.", "A non-collinear magnetic order, of which none was calculated, may be lower.", "r²SCAN can give a metal moments that are too large, or that the real one lacks, and can choose the wrong order."], "caution": "The crystal's structure or ground state is in some doubt; see the notes after the results.", "structure": {"cell": {"a": 10.639, "c": 5.511}, "sites": [["Tb", "8h", 0.0743, 0.2402, 0], ["Mn", "4d", 0, 0.5, 0.25], ["Mn", "8h", 0.3611, 0.6178, 0], ["Si", "4e", 0, 0, 0.228], ["Si", "8g", 0.1751, 0.6751, 0.25], ["Si", "8h", 0.1821, 0.4802, 0]], "relaxed_in": "r²SCAN", "starting_structure": "a calculated one from the Materials Project"}, "values": {"mean_charges_e": {"Tb": 1.49, "Mn": 0.15, "Si": -0.68}, "charges_of_unlike_sites_e": {"Mn1": 0.1, "Mn2": 0.17, "Si1": -0.87, "Si2": -0.61, "Si3": -0.66}, "mean_basin_volumes_Å3": {"Tb": 15.9, "Mn": 12.4, "Si": 17.4}}, "ground_state": {"method": "r²SCAN", "program": "our DFT code", "energy_above_hull_meV_per_atom": 2, "magnetic_order_without_4f_moments": "ferrimagnetic", "kind_of_order_is_decided_in_this_method": false}, "notes_on_the_results": {"notes": ["The remaining notes are on the crystal's structure and ground state.", "Learned potentials relaxed some other structures of this formula and put them higher, and DFT didn't calculate them, so one may still be lower.", "The magnetic order is undecided, since the lowest states are too close to rank with confidence.", "In its magnetic order, a distortion shifts atoms by up to 0.07 Å, which is averaged out in the structure that is given."]}, "run_times": {"this_property": ["Our DFT code, r²SCAN single point with Bader charges (40 atoms, 192 k-points, spin-polarised): 1.9 min on 16 vCPUs (AMD EPYC)."]}}